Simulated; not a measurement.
{"formula": "CaLaPd5Sn2", "space_group": "P4/mmm", "property": "relaxed structure and formation energy", "method": {"name": "r²SCAN", "program": "dft", "known_error": "On alloys and other crystals with few anions or none in our tests, it missed measured formation enthalpies by 0.05 eV per atom and volumes by 1.5% on average. Its competing phases and elements may have used any of our builds. Put on one zero, their energies agreed within 0.13 meV per atom in nine of ten, but about one magnetic run in fifty ended in another state."}, "notes": ["A learned potential took the relaxation's first steps, and DFT finished it. No distortion of lower symmetry was looked for, except any that an order of spins or orbitals brings, so the crystal may be unstable against one.", "The values with spin–orbit coupling rest on a further run, with no atom moved. All the others leave it out.", "The hull is built from a list of measured and predicted phases of these elements, in the same method. Most of those were relaxed by a learned potential and then loosely by DFT, which in a few left the potential's cell as it was.", "In our tests the cohesive energies of 22 transition metals missed by 0.4 eV per atom on average, and a compound carries its elements' errors in proportion.", "The states at the Fermi level are averaged over about 0.1 eV.", "A label such as Pd1 counts that element's sites, in the structure's order.", "Our list of phases has no other structure of this formula, so none was compared.", "r²SCAN puts grey tin, the reference for Sn, about 0.1 eV per atom too far below white tin, the metal (against the real difference in Mehl et al., arXiv:2010.07168). So a metal's formation energy can be about 0.1 eV too high for each Sn atom, as our fit to measured intermetallics also finds, with a wide scatter. That changes its energy above the hull only where elemental Sn is a competing phase."], "structure": {"cell": {"a": 4.466, "c": 9.433}, "sites": [["Ca", "1a", 0, 0, 0], ["La", "1b", 0, 0, 0.5], ["Pd", "1d", 0.5, 0.5, 0.5], ["Pd", "4i", 0, 0.5, 0.2926], ["Sn", "2h", 0.5, 0.5, 0.1503]], "relaxed_in": "r²SCAN", "before_relaxation": {"source": "a calculated one from the Alexandria database", "space_group": "P4/mmm", "cell": {"a": 4.536, "c": 9.348}, "sites": [["Ca", "1a", 0, 0, 0], ["La", "1b", 0, 0, 0.5], ["Pd", "1d", 0.5, 0.5, 0.5], ["Pd", "4i", 0, 0.5, 0.2924], ["Sn", "2h", 0.5, 0.5, 0.1518]]}}, "values": {"formation_energy_eV_per_atom": -0.713, "energy_above_hull_meV_per_atom": 90, "cohesive_energy_eV_per_atom": 4.38, "band_gap_eV": 0.0, "states_at_fermi_level_per_eV_per_atom": 0.4, "unenhanced_sommerfeld_coefficient_mJ_per_K2_per_mol_of_atoms": 0.94, "density_g_per_cm3": 8.37, "volume_Å3_per_atom": 20.9, "magnetic_order": "none", "formation_energy_with_spin_orbit_eV_per_atom": -0.71, "band_gap_with_spin_orbit_eV": 0.0, "states_at_fermi_level_with_spin_orbit_per_eV_per_atom": 0.4, "dimensions_of_bonding": 3, "is_polar": false, "nearest_neighbours_Å": {"Pd–Sn": 2.61, "La–Pd": 2.97, "Pd–Pd": 2.97, "Ca–Sn": 3.46}, "neighbours": {"Ca": "8 Sn at 3.46 Å and 8 Pd at 3.55 Å", "La": "12 Pd (8 at 2.97 and 4 at 3.16 Å) [cuboctahedron]", "Pd1": "8 Pd at 2.97 Å, 4 La at 3.16 Å and 2 Sn at 3.30 Å", "Pd2": "2 Sn at 2.61 Å (118° apart), 2 La at 2.97 Å, 6 Pd (2 at 2.97 and 4 at 3.16 Å) and 2 Ca at 3.55 Å", "Sn": "5 Pd (4 at 2.61 and 1 at 3.30 Å), 1 Sn at 2.84 Å and 4 Ca at 3.46 Å"}, "lowest_mixture_of_other_formulas": [{"formula": "CaPd2Sn", "space_group": "Pna2_1", "share_of_atoms": 0.444, "formation_energy_eV_per_atom": -0.767, "structure_is_by_analogy": true}, {"formula": "LaPd3Sn2", "space_group": "Pnma", "share_of_atoms": 0.286, "formation_energy_eV_per_atom": -0.813, "structure_is_by_analogy": true}, {"formula": "La4Pd12Sn", "space_group": "Im-3m", "share_of_atoms": 0.27, "formation_energy_eV_per_atom": -0.85, "structure_is_from": "Alexandria"}], "energy_above_that_mixture_meV_per_atom": 90}, "notes_on_the_results": {"notes": ["The formation energy is relative to fcc Ca, double hcp La, fcc Pd (ferromagnetic in r²SCAN, unlike the real metal; the moments lower that metal by about 10 meV per Pd atom) and grey Sn.", "No lower state came from starting with parallel spins."]}, "run_times": {"relaxation_and_ground_state": ["The learned potential PET-MAD, first guess at the structure, which DFT may not use (9 atoms): 13 s on 4 vCPUs (Intel Xeon).", "r²SCAN single point, 5 runs (9 atoms): from 8 s (192 k-points, light settings) to 18 s (486 k-points) on 4 vCPUs (Intel Xeon), summing to 64 s.", "r²SCAN relaxation (9 atoms, 196 k-points, 6 steps): 21 s on 4 vCPUs (Intel Xeon).", "r²SCAN relaxation (9 atoms, 486 k-points, 5 steps): 28 s on 16 vCPUs (Intel Xeon).", "r²SCAN single point with band energies (9 atoms, 294 k-points, bands at 126 k-points): 12 s on 16 vCPUs (AMD EPYC).", "r²SCAN single point with density of states (9 atoms, 147 k-points, 1,176-point k-mesh for the density of states): 26 s on 4 vCPUs (Intel Xeon).", "r²SCAN+SOC single point with density of states (9 atoms, 147 k-points, 1,176-point k-mesh for the density of states): 22 s on 16 vCPUs (AMD EPYC).", "Together these used 25 vCPU-minutes."]}}